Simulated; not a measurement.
{"formula": "Cu3TaTeS3", "space_group": "R3m", "property": "Raman spectrum", "method": {"name": "harmonic modes at Γ, from force constants, Born charges and Raman tensors by perturbation theory in r²SCAN, with Placzek's formula for a powder's areas at 532 nm and 300 K, off resonance", "program": "The DFT code, with our own scripts for the modes, their symmetries and their areas", "known_error": "In our tests on 40 insulators, half of 110 measured Raman lines were met within 1.4%, and nine in ten within 7%; the line of largest area was the one that is measured strongest in 8 of 10 crystals (whose spectra we took from memory), and no efficiency was set against a measured one."}, "notes": ["Strongest means of largest area. Widths aren't calculated, and a narrow line may stand taller.", "Only a few kinds of bond are examined in naming a mode's motion, so it may also stretch others.", "Polar modes are given at their transverse frequencies, with only the Raman area that is scattered within about 15 cm⁻¹ of those. Their longitudinal and oblique waves scatter at other frequencies, and are left out of the lines, the total and the shares.", "Copper's filled 3d levels lie too high in r²SCAN, which often makes the gap far too narrow, so the electrons' response may be several times too large.", "Stability away from Γ wasn't calculated.", "The values leave out spin–orbit coupling.", "The remaining notes are on the crystal's structure and ground state.", "r²SCAN puts Cu's and Ag's filled d levels too high, so such a compound's gap is typically 0.6 to 1.1 eV too narrow, and can close."], "caution": "Some of these results are doubtful; see the notes after them.", "values": {"lines_allowed_by_symmetry": 12, "strongest_line_cm-1": 417, "strongest_line_percent_of_area": 20, "strongest_line_efficiency_1e-9_per_cm_per_sr": 1000, "total_efficiency_1e-9_per_cm_per_sr": 5000, "lines": [{"frequency_cm-1": 79, "symmetry": "E", "area_percent_of_strongest": 21, "kinetic_energy_and_motion": "Cu 63%, Te 27%"}, {"frequency_cm-1": 114, "symmetry": "E", "area_percent_of_strongest": 67, "kinetic_energy_and_motion": "Cu 51%, Ta 37%"}, {"frequency_cm-1": 124, "symmetry": "A1", "area_percent_of_strongest": 27, "kinetic_energy_and_motion": "Cu 73%, Ta 23%"}, {"frequency_cm-1": 143, "symmetry": "E", "area_percent_of_strongest": 37, "kinetic_energy_and_motion": "Cu 57%, Te 42%"}, {"frequency_cm-1": 147, "symmetry": "A1", "area_percent_of_strongest": 22, "kinetic_energy_and_motion": "Cu 58%, Te 31%"}, {"frequency_cm-1": 167, "symmetry": "E", "area_percent_of_strongest": 9, "kinetic_energy_and_motion": "Cu 76%"}, {"frequency_cm-1": 229, "symmetry": "A1", "area_percent_of_strongest": 80, "kinetic_energy_and_motion": "Te 42%, Ta 31%, Cu 19%"}, {"frequency_cm-1": 234, "symmetry": "E", "area_percent_of_strongest": "<1", "kinetic_energy_and_motion": "S 81%, Cu 18%; stretches Cu–S"}, {"frequency_cm-1": 258, "symmetry": "A1", "area_percent_of_strongest": 5, "kinetic_energy_and_motion": "S 70%, Cu 17%; stretches Cu–S"}, {"frequency_cm-1": 260, "symmetry": "E", "area_percent_of_strongest": 78, "kinetic_energy_and_motion": "S 97%; stretches Cu–S"}, {"frequency_cm-1": 410, "symmetry": "E", "area_percent_of_strongest": 51, "kinetic_energy_and_motion": "S 81%, Ta 17%; stretches Ta–S"}, {"frequency_cm-1": 417, "symmetry": "A1", "area_percent_of_strongest": 100, "kinetic_energy_and_motion": "S 95%; stretches Ta–S"}], "optical_modes_by_where_symmetry_allows_them": {"Raman and infrared": "5A1 + 7E", "neither Raman nor infrared": "2A2"}, "mean_electronic_permittivity": 6.53}, "structure": {"cell": {"a": 8.073, "c": 9.37}, "sites": [["Cu", "9b", 0.1631, 0.8369, 0], ["Ta", "3a", 0, 0, 0.1708], ["Te", "3a", 0, 0, 0.4526], ["S", "9b", 0.1788, 0.8212, 0.7524]], "relaxed_in": "r²SCAN", "starting_structure": "a calculated one, made by putting other elements into a structure from the Materials Project or the Crystallography Open Database and relaxing it with the learned potential PET-OMat"}, "ground_state": {"method": "r²SCAN", "program": "dft", "energy_above_hull_meV_per_atom": 0, "magnetic_order": "none"}, "notes_on_the_results": {"notes": ["The line at 229 cm⁻¹ is 80% as strong as the strongest, so a small error could make them change places.", "In the vibration at 417 cm⁻¹, with the largest move of an atom taken as 0.1 Å, the first-order changes of length include +0.11 Å for Ta–S (2.30 Å long), +0.03 Å for Cu–S (2.33 to 2.36 Å long) and −0.02 Å for Ta–Te (2.64 Å long).", "With a least direct gap of only 2.28 eV in r²SCAN, the Raman strengths are rough, and in our test a gap of 1.2 eV gave ZnO the wrong strongest line. They grow fast as a gap narrows, so any error in the gap shows in them, and a laser of 2.33 eV that is near the real gap, or above it, gives other strengths, by resonance."]}, "run_times": {"this_property": ["r²SCAN DFPT Γ-point phonons, permittivity and Born charges with their ground state (8 atoms, 108 k-points, further k-points of its own for the field's response): 36 s on 16 vCPUs (AMD EPYC).", "r²SCAN DFPT Raman tensors and χ⁽²⁾ with their ground state (8 atoms, 4×4×4 k-mesh, 6×6×6 k-mesh for the density and further k-points of its own for the field's response): 59 s on 16 vCPUs (AMD EPYC).", "Together these used 25 vCPU-minutes."]}}